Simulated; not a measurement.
{"formula": "Ba2NiRhBi4", "space_group": "Amm2", "property": "orbital make-up of the electronic states", "method": {"name": "r²SCAN+rVV10, with Löwdin's projections of the states", "program": "our DFT code", "known_error": "In our tests on 61 crystals, our DFT code and VASP agreed within 0.05 eV on a centre and 1 point on a share nine times in ten, but another choice of orbitals often changes a share by 10 to 60% of itself, and typically moves a centre by 0.1 eV, or by 0.3 for an early metal's d and 0.7 for a metal's p."}, "notes": ["Our DFT code projects the states on free atoms' orbitals, made orthogonal by Löwdin's method, and our own script averages over energy, so counts and shares are approximate.", "A shell's centre is the mean energy of the middle 80% of its filled states, over all its element's atoms, and its marks are the means around their 10% and 90% points. Its count includes its share of the bonds, so a formally empty shell has one too.", "Energies are from the Fermi level, and states are counted down to −12 eV, or −17 for Ba 5p, Bi 6s and Bi 6p. A shell may have gaps between its marks, so its centre is a mean and needn't be a level. Weight in a distant band can pull a mark far out, and the centre too.", "Densities of states are of both spins, and are converged to about 5%, except beside narrow peaks and in dips. Those at the Fermi level are averaged over about 0.1 eV, so beside a steep edge they take in its tail.", "The rest of the states lies in shells that aren't named, such as most elements' outer s, or in no orbital, as between the atoms. Most metals' empty p shells aren't projected on, so their neighbours' counts and shares take in part of that weight.", "The empty d shell of Ba is projected on for the shares, and not for the counts.", "The d shell of Ba is wide enough to take in part of the neighbours' states, so its weight at the Fermi level can be too high.", "These states are calculated without spin–orbit coupling, which would split Ba 5p and Bi 6p."], "structure": {"cell": {"a": 4.988, "b": 4.949, "c": 18.788}, "sites": [["Ba", "2a", 0, 0, 0], ["Ba", "2b", 0.5, 0, 0.2129], ["Ni", "2a", 0, 0, 0.7971], ["Rh", "2b", 0.5, 0, 0.4162], ["Bi", "2a", 0, 0, 0.3553], ["Bi", "2a", 0, 0, 0.66], ["Bi", "2b", 0.5, 0, 0.5577], ["Bi", "2b", 0.5, 0, 0.8534]], "relaxed_in": "r²SCAN+rVV10", "starting_structure": "a calculated one from the Open Quantum Materials Database"}, "values": {"filled_shells": {"Ba 5p": {"electrons_per_atom": 6.0, "centre_eV": -13.91, "lower_mark_eV": -14.1, "upper_mark_eV": -13.3}, "Ni 3d": {"electrons_per_atom": 9.0, "centre_eV": -1.58, "lower_mark_eV": -2.7, "upper_mark_eV": -0.7}, "Rh 4d": {"electrons_per_atom": 8.6, "centre_eV": -2.24, "lower_mark_eV": -3.8, "upper_mark_eV": -0.9}, "Bi 6s": {"electrons_per_atom": 1.8, "centre_eV": -11.03, "lower_mark_eV": -12.3, "upper_mark_eV": -7.3}, "Bi 6p": {"electrons_per_atom": 3.7, "centre_eV": -2.76, "lower_mark_eV": -5.5, "upper_mark_eV": -0.7}}, "states_at_the_fermi_level_per_eV_per_atom": 0.4, "mean_states_per_eV_per_atom_in_ranges_from_the_fermi_level": {"−1.5 to 0 eV": 0.9, "−0.3 to 0 eV": 0.46, "0 to 0.3 eV": 0.42, "0 to 1.5 eV": 0.47}, "shares_at_the_fermi_level_percent": {"Bi 6p": 42, "Ni 3d": 18, "Rh 4d": 16, "Ba 5d": 15, "Bi 6s": 3, "the rest": 5}, "states_at_the_fermi_level_per_eV_per_atom_of_its_element": {"Ba 5d": 0.25, "Ni 3d": 0.58, "Rh 4d": 0.51, "Bi 6s": 0.028, "Bi 6p": 0.34}}, "ground_state": {"method": "r²SCAN+rVV10", "program": "our DFT code", "energy_above_hull_meV_per_atom": 26, "magnetic_order": "none"}, "notes_on_the_results": {"notes": ["Within 1.5 eV of the Fermi level the density of states, per eV and atom and averaged over about 0.1 eV, is highest (1.60) at the lower end of that range. Within 1.5 eV of the Fermi level it is lowest (0.36) at +0.35 eV."]}, "run_times": {"this_property": ["Our DFT code, r²SCAN+rVV10 single point with density of states, 2 runs (8 atoms, 448 k-points, 2,548-point k-mesh for the density of states): 85 to 97 s each on 16 vCPUs (AMD EPYC).", "Of these, the runs added for the analysis of the shells (methods run: r²SCAN+rVV10) used 26 vCPU-minutes.", "Of these, the runs added for the analysis of the Fermi level (methods run: r²SCAN+rVV10) used 23 vCPU-minutes.", "A calculation may also rest on runs that weren't added for it."]}}